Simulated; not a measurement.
{"material": "amorphous Hf₆₀La₄₀ oxide", "nominal_atomic_percent": {"Hf": 21.43, "La": 14.29, "O": 64.29}, "how_its_cells_were_made": "The learned potential PET-MAD-S 1.6 cooled 6 melts of about 98 atoms (starting temperature 4300 to 4500 K) at 95 to 300 K/ps, with its pressure corrected to DFT's, to 45% of their starting temperature, and then to 300 K in a few ps. VASP, in r²SCAN+rVV10 without spin, then relaxed each glass's atoms and volume at 0 K. Springs kept the hot anions from pairing. So fast a quench leaves more disorder than a real glass has, and the composition may really crystallise or unmix.", "cell": "Number 6 of 6. One cell's values scatter about the glass's.", "atoms_in_the_cell": {"Hf": 21, "La": 14, "O": 63}, "structure": {"method": "A learned potential's quench, last relaxed in r²SCAN+rVV10 by our DFT code.", "cubic_cell_side_angstrom": 11.272, "positions_angstrom": {"Hf": [[9.61, 0.04, 3.53], [1.95, 7.83, 1.38], [7.06, 8.04, 4.48], [10.29, 6.59, 8.42], [5.58, 4.97, 4.59], [8.63, 5.6, 5.92], [1.49, 10.42, 4.01], [4.72, 10.86, 4.49], [3.37, 1.88, 10.05], [5.5, 11.27, 8.08], [3.82, 9.33, 9.92], [6.19, 3.44, 8.07], [3.11, 11.16, 1.25], [3.95, 7.63, 3.65], [5.61, 7.23, 0.31], [9.22, 3.64, 2.84], [0.21, 1.64, 0.48], [0.96, 2.49, 3.34], [2.71, 9.14, 6.92], [11.17, 0.56, 6.63], [6.5, 9.91, 1.72]], "La": [[0.25, 9.86, 10.11], [0.21, 3.42, 8.13], [8.3, 0.91, 10.06], [1.45, 5.53, 5.21], [0.07, 5.13, 0.12], [9.56, 7.85, 2.23], [2.98, 5.66, 8.86], [6.24, 1.95, 2.26], [3.35, 2.32, 6.11], [8.77, 9.58, 7.3], [3.51, 4.39, 1.39], [6.19, 7.31, 8.06], [7.7, 4.81, 11.03], [7.93, 2.09, 5.74]], "O": [[5.14, 9.34, 0.31], [2.96, 0.58, 4.28], [4.59, 9.21, 8.0], [6.96, 7.0, 10.15], [2.39, 9.48, 0.12], [5.85, 6.71, 3.48], [7.24, 8.02, 1.44], [2.7, 9.56, 2.56], [7.28, 0.18, 0.79], [2.39, 3.51, 4.21], [5.45, 5.24, 0.47], [10.96, 3.91, 3.94], [1.53, 0.66, 2.12], [2.16, 4.23, 7.01], [1.23, 3.3, 1.46], [5.54, 9.17, 3.54], [2.35, 7.26, 6.99], [0.26, 0.85, 4.49], [5.13, 3.85, 3.04], [3.35, 9.15, 4.97], [10.7, 2.9, 10.44], [6.75, 9.14, 6.06], [2.14, 9.64, 8.78], [8.91, 7.2, 4.46], [10.19, 2.28, 6.62], [3.83, 5.95, 4.81], [4.53, 2.12, 8.36], [5.3, 5.15, 8.45], [10.44, 1.86, 2.24], [0.04, 7.87, 0.69], [10.57, 5.49, 6.66], [1.46, 1.49, 7.46], [10.25, 0.15, 11.27], [7.1, 2.96, 9.81], [6.0, 1.03, 4.52], [4.03, 1.9, 0.65], [2.59, 3.65, 10.12], [8.41, 1.71, 3.55], [4.86, 11.21, 2.3], [9.55, 5.37, 1.76], [11.0, 9.83, 3.14], [6.69, 6.37, 5.8], [10.21, 11.21, 8.31], [1.83, 0.75, 10.76], [9.51, 5.76, 9.98], [7.91, 4.18, 7.19], [7.16, 10.27, 8.83], [7.99, 3.16, 1.34], [4.28, 7.4, 9.97], [6.95, 1.35, 7.68], [2.14, 6.1, 0.36], [4.29, 11.24, 6.49], [9.35, 11.11, 5.51], [5.5, 3.51, 6.04], [1.83, 7.14, 3.29], [8.18, 9.85, 3.14], [0.68, 5.65, 9.11], [3.96, 7.26, 1.7], [8.56, 7.09, 7.41], [4.45, 0.0, 9.83], [1.07, 10.08, 6.02], [10.54, 8.5, 8.6], [7.96, 4.33, 4.35]]}}, "density": {"method": "The volume that VASP's r²SCAN+rVV10 gave after the learned potential's quench.", "known_error": "It was 4% from the measured density (root mean square) in 45 oxide glasses and dense films.", "g_per_cm3": 7.77}, "thermal_conductivity": {"method": "Calculated by the harmonic theory of Allen and Feldman, in r²SCAN+rVV10 without spin, by our plane-wave PAW DFT code. That relaxed the cell's atoms again at its volume, to 0.003 eV/Å, and found its force constants by perturbation theory, at 500 eV and Γ. They were interpolated to 4×4×4 wavevectors, with the long-ranged forces of the Born charges. A mode's diffusivity sums its couplings to the others by the heat flux, and we gave that sum's delta function a Gaussian's standard deviation of 0.97 meV, which is four spacings of the lower half of the modes. The modes have Bose–Einstein statistics, and the structure is frozen at every temperature. Anharmonicity, the long free paths of sound waves, any electrons' heat and a film's interfaces are left out.", "known_error": "It usually reads low, and it failed its check on films. For about 55 bulk oxide glasses at room temperature, it gave a median 0.8 of the measured value, and 0.65 to 1.1 for eight in ten. About a quarter of those were measured as diffusivities, which we multiplied by our own heat capacities. For 19 oxide and nitride films the median was 0.8 too, but that range was 0.5 to 1.6, and it predicted the changes between one laboratory's films no better than assuming none. In–Zn and In–Ga–Zn oxides read 0.45 to 0.75, and no oxide of Hf or Zr could be checked. Other temperatures are nearly unchecked, and the cold values can be much lower still, as Si₃N₄'s was at 100 K.", "at_300_k_w_per_m_k": 0.714, "along_x_y_and_z_at_300_k_w_per_m_k": [0.705, 0.71, 0.727], "by_temperature_w_per_m_k": {"100 K": 0.381, "150 K": 0.508, "200 K": 0.602, "250 K": 0.668, "300 K": 0.714, "400 K": 0.771, "500 K": 0.801, "600 K": 0.819}}, "dielectric_response": {"method": "Perturbation theory in r²SCAN+rVV10 by our DFT code, on a shifted 2×2×2 mesh, with the ions' part from the harmonic modes at Γ. One soft mode can dominate that part in a cell.", "known_error": "These weren't themselves checked against measurements. In 356 oxide cells both constants were a median 2% above those of a method in VASP, whose static constant erred by about 25% against measured oxides. That one was 1.6 to 1.8 times too high for five of nine films with much La or Zr, and only 0.4 to 0.6 of the four highest measured constants, those of Nb₂O₅, SrTa₂O₆, LaLuO₃ and a bismuth borate.", "electronic_dielectric_constant": 4.12, "static_dielectric_constant": 19.8, "mean_born_charges_e": {"Hf": 4.73, "La": 4.2, "O": -2.51}}, "notes_on_the_results": {"remarks": ["1 of the 6 melts showed Bragg peaks at first, and ended amorphous only when cooled again, faster."]}, "run_times": ["r²SCAN+rVV10 relaxation, perturbation theory with a field and Allen–Feldman sums in our DFT code (98 atoms): 612 s on 16 vCPUs (AMD EPYC)."]}